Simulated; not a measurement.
{"formula": "CuGeON", "space_group": "Pmc2_1", "property": "dielectric response", "method": {"name": "r²SCAN perturbation theory, at 0 K", "program": "dft"}, "notes": ["In our tests on crystals that have gaps under 1.5 eV and no Pb or Bi, the electronic permittivity was up to 40% off.", "Our six compounds of Cu had electronic permittivities 15 to 38% too high.", "The indices and the reflectance, at normal incidence, hold well below the gap and above the vibrations, and the polarisability is by Clausius and Mossotti's relation. A single permittivity is a mean over directions, and the single index and the reflectance follow from the mean electronic permittivity. The principal indices are listed lowest first, and the birefringence is their spread.", "Tensors have x along a and y in the plane of a and b, and a Born tensor is that of the atom at its site's listed position, with a row for each direction of the field.", "The listed frequencies are harmonic, at Γ and transverse, with each degenerate set given once. Stability away from Γ wasn't calculated.", "The static permittivity is for a cell that keeps its shape, so it leaves out any part from a piezoelectric strain.", "The remaining notes are on the crystal's structure and ground state.", "r²SCAN puts Cu's and Ag's filled d levels too high, so such a compound's gap is typically 0.6 to 1.1 eV too narrow, and can close."], "caution": "Some of these results are doubtful; see the notes after them.", "structure": {"cell": {"a": 3.066, "b": 6.745, "c": 5.1}, "sites": [["Cu", "2a", 0, 0.0112, 0], ["Ge", "2b", 0.5, 0.3512, 0.3187], ["O", "2b", 0.5, 0.4207, 0.6531], ["N", "2a", 0, 0.2054, 0.2626]], "relaxed_in": "r²SCAN", "starting_structure": "a calculated one from the Open Quantum Materials Database"}, "values": {"static_permittivity": 8.12, "electronic_permittivity": 5.14, "ionic_permittivity": 2.99, "refractive_index": 2.27, "principal_refractive_indices": [2.115, 2.269, 2.407], "birefringence": 0.292, "reflectance_below_the_gap": 0.15, "electronic_polarisability_Å3_per_formula_unit": 7.3, "static_permittivity_tensor": [[10.9, 0, 0], [0, 6.32, 0], [0, 0, 7.16]], "electronic_permittivity_tensor": [[5.79, 0, 0], [0, 4.47, 0], [0, 0, 5.15]], "born_charges_e": [{"site": "Cu", "mean": 0.58, "tensor": [[0.41, 0, 0], [0, 0.61, 0.34], [0, 0.25, 0.73]]}, {"site": "Ge", "mean": 3.51, "tensor": [[3.68, 0, 0], [0, 3.67, 0.46], [0, -0.45, 3.17]]}, {"site": "O", "mean": -2.11, "tensor": [[-1.38, 0, 0], [0, -2.43, -1.13], [0, -1.0, -2.52]]}, {"site": "N", "mean": -1.98, "tensor": [[-2.71, 0, 0], [0, -1.85, -0.14], [0, -0.03, -1.38]]}], "infrared_active_frequencies_cm-1": [92, 155, 166, 192, 194, 247, 278, 314, 444, 520, 536, 569, 733, 740, 764, 824, 903], "permittivity_that_each_adds": [0.0, 0.01, 0.01, 1.3, 0.03, 0.13, 0.05, 0.06, 0.07, 0.08, 0.06, 0.23, 0.25, 0.39, 0.04, 0.17, 0.12], "other_optical_frequencies_cm-1": [110, 118, 147, 710], "highest_polar_longitudinal_frequency_cm-1": 951}, "ground_state": {"method": "r²SCAN", "program": "dft", "energy_above_hull_meV_per_atom": 102, "magnetic_order": "none"}, "notes_on_the_results": {"notes": ["The k-mesh may be coarse for the vibrations. It wasn't refined further, since a small error in their forces would change the static permittivity by under 4%.", "Of the 2.99 that the ions add to the mean permittivity, 1.30 comes from the vibration at 192 cm⁻¹ (kinetic energy 82% O and 16% Ge), 0.39 from that at 740 cm⁻¹ (87% N and 12% Ge) and 0.25 from that at 733 cm⁻¹ (84% N). The polar vibrations' mean frequency, weighted by what each adds and taken over inverse squares, is 264 cm⁻¹.", "The lowest optical vibration's kinetic energy is 74% Cu and 21% Ge, and the highest one's 90% O."], "on_the_method": {"known_error": "In our tests against measurements, in r²SCAN, electronic permittivities over 5, in transition metals' compounds, were typically 16% too high (12 crystals), and static ones under 20 in those compounds were 13% off (10, mostly measured at room temperature)."}}, "run_times": {"this_property": ["r²SCAN DFPT Γ-point phonons, permittivity and Born charges with their ground state (8 atoms, 144 k-points, further k-points of its own for the field's response): 44 s on 16 vCPUs (AMD EPYC)."]}}